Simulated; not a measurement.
{"formula": "ZrMnGa5", "space_group": "P4/mmm", "property": "altermagnetism and spin splitting", "method": {"name": "r²SCAN", "program": "dft", "known_error": "Its classing of a given order agreed with a second analysis for all 137 antiferromagnets in our tests, so it is as sure as the calculated order and structure."}, "notes": ["In the calculated order, spins are opposed in all of the Mn–Mn pairs at 4.14 Å and in none at 5.85 Å. The real crystal's pattern can be another.", "The remaining notes are on the crystal's structure and ground state.", "r²SCAN can give a metal moments that are too large, or that the real one lacks, and can choose the wrong order."], "values": {"is_altermagnet": false, "largest_spin_moment_within_a_sphere_μB": 2.56}, "structure": {"cell": {"a": 4.136, "c": 6.804}, "sites": [["Zr", "1a", 0, 0, 0], ["Mn", "1b", 0, 0, 0.5], ["Ga", "1c", 0.5, 0.5, 0], ["Ga", "4i", 0, 0.5, 0.3024]], "relaxed_in": "r²SCAN", "starting_structure": "a calculated one from the Alexandria database"}, "ground_state": {"method": "r²SCAN", "program": "dft", "energy_above_hull_meV_per_atom": 33, "magnetic_order": "antiferromagnetic"}, "notes_on_the_results": {"notes": ["It isn't an altermagnet, since a translation takes one spin's atoms to the other's, which makes the two spins' bands the same at every k-point. None of the orders that were searched is one."]}}